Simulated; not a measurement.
{"formula": "CoP3O9", "space_group": "Pccn", "property": "refractive index and optical absorption", "method": {"name": "r²SCAN+U by independent particles, moved to HSE06's gap, without excitons, local fields, phonons or spin–orbit coupling", "program": "dft", "known_error": "We have no test on magnets, and in our tests on 54 other crystals with direct gaps over 1.2 eV, it missed the refractive index measured below the gap by 3% on average."}, "notes": ["In a magnet one shift for all transitions is crude, and those within an ion's own shell, which colour many such crystals, are missing.", "The onsets share the error of HSE06's gap. In our tests on 44 magnetic insulators of 3d metals, HSE06 missed the measured gap, mostly an edge of absorption, by 0.7 eV on average, and was usually too wide.", "Coordinates of k are in the reciprocal axes of the conventional cell.", "The remaining notes are on the crystal's structure and ground state.", "In our tests on oxides, the gap in r²SCAN with a U missed measured ones by 0.5 eV on average, and was about as often too wide as too narrow.", "r²SCAN+U can choose the wrong magnetic order, or give one to a crystal that really has none."], "structure": {"cell": {"a": 6.311, "b": 10.652, "c": 9.693}, "sites": [["Co", "4a", 0, 0, 0], ["P", "4c", 0.25, 0.25, 0.0727], ["P", "8e", 0.1393, 0.6321, 0.7941], ["O", "4d", 0.25, 0.75, 0.2207], ["O", "8e", 0.0892, 0.1911, 0.6767], ["O", "8e", 0.1116, 0.5298, 0.6914], ["O", "8e", 0.1532, 0.1506, 0.9842], ["O", "8e", 0.2468, 0.6006, 0.9264]], "relaxed_in": "r²SCAN+U (U = 2.3 eV on Co)", "starting_structure": "a calculated one from the Materials Project"}, "values": {"refractive_index_at_long_wavelengths": 1.7, "electronic_permittivity": 2.9, "refractive_index_at_589_nm": 1.76, "refractive_index_at_589_nm_by_polarisation": {"along a": 1.72, "along b": 1.81, "along c": 1.74}, "birefringence_at_long_wavelengths": 0.077, "birefringence_at_589_nm": 0.093, "abbe_number": 15, "onset_of_direct_absorption_at_1_per_μm_eV": 3.3, "onset_above_band_gap_eV": 0.02, "onset_of_direct_absorption_at_10_per_μm_eV": 3.37, "direct_absorption_at_589_nm_per_μm": 0, "efficiency_of_an_ideal_solar_cell_0.5_μm_thick_by_direct_absorption_percent": 2.3}, "ground_state": {"method": "r²SCAN+U", "program": "dft", "energy_above_hull_meV_per_atom": 0, "magnetic_order": "antiferromagnetic", "kind_of_order_is_decided_in_this_method": false}, "notes_on_the_results": {"notes": ["Every transition is moved up by 1.36 eV, which makes the least direct gap 3.28 eV, as in HSE06. That is also its band gap.", "The transition across r²SCAN+U's least direct gap, at the zone-boundary point k = (0.5, 0, 0), is weak: its Kane energy 2|p|²/m is 0.02 eV, as a mean over polarisations (0.00 along a, 0.05 along b and 0.00 along c). No transition at that point up to 3.0 eV higher has a mean Kane energy of 1 eV. But absorption is strong just above that gap, so the transition across the least direct gap doesn't describe the edge.", "The polarisations' onsets lie close together: their spread, from where one reaches 1 per μm to where all do, is 0.01 eV.", "Up to 10 eV, the mean ε₂, smoothed by 0.1 eV, has peaks of 2.1 at 4.5 eV and 0.90 at 5.8 eV."]}, "run_times": {"this_property": ["HSE06 single point with band energies (52 atoms, 18 k-points, bands at 8 k-points, spin-polarised): 3.0 min on 32 vCPUs (Intel Xeon).", "r²SCAN+U single point with independent-particle optics (52 atoms, 60 k-points, 30-point k-mesh for the optics, 336 bands, k·p interpolation between the k-points, spin-polarised): 2.3 min on 16 vCPUs (AMD EPYC).", "r²SCAN+U single point with independent-particle optics (52 atoms, 60 k-points, 1 k-point for the optics, 91 empty bands, spin-polarised): 6.4 min on 16 vCPUs (Intel Xeon).", "Together these used 3.9 vCPU-hours."]}}